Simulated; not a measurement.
{"formula": "MgMnHfS4", "space_group": "Imma", "property": "relaxed structure and formation energy", "method": {"name": "r²SCAN", "program": "dft", "known_error": "On compounds other than oxides and halides in our tests, it missed measured formation enthalpies by 0.06 eV per atom and volumes by 1.6% on average. Its competing phases and elements may have used one too. Put on one zero, their energies agreed within 0.13 meV per atom in nine of ten, but about one magnetic run in fifty ended in another state."}, "notes": ["A learned potential took the relaxation's first steps, and DFT finished it. No distortion of lower symmetry was looked for, except any that an order of spins or orbitals brings, so the crystal may be unstable against one.", "The values with spin–orbit coupling rest on a further run, with no atom moved and the spins started along c. All the others leave it out.", "The hull is built from a list of measured and predicted phases of these elements, in the same method. Most of those were relaxed by a learned potential and then loosely by DFT, which in a few left the potential's cell as it was.", "In our tests the cohesive energies of 22 transition metals missed by 0.4 eV per atom on average, and a compound carries its elements' errors in proportion.", "A label such as S1 counts that element's sites, in the structure's order.", "Our list of phases has no other structure of this formula, so none was compared.", "Its gap is called direct or indirect in the zone of the magnetic cell, which is twice as large as the crystal's primitive cell and folds its bands.", "r²SCAN can choose the wrong magnetic order, or give one to a crystal that really has none."], "caution": "Some of these results are doubtful; see the notes after them.", "values": {"formation_energy_eV_per_atom": -1.529, "energy_above_hull_meV_per_atom": 44, "cohesive_energy_eV_per_atom": 4.83, "band_gap_eV": 0.48, "gap_is_direct": true, "least_direct_gap_eV": 0.48, "density_g_per_cm3": 4.29, "volume_Å3_per_atom": 21.36, "magnetic_order": "antiferromagnetic", "kind_of_order_is_decided_in_this_method": true, "net_moment_μB_per_formula_unit": 0.0, "formation_energy_with_spin_orbit_eV_per_atom": -1.527, "band_gap_with_spin_orbit_eV": 0.49, "dimensions_of_bonding": 3, "is_polar": false, "nearest_neighbours_Å": {"Mg–S": 2.42, "Hf–S": 2.53, "Mn–S": 2.55}, "neighbours": {"Mg": "4 S (2 at 2.42 and 2 at 2.48 Å) [MgS₄ tetrahedron, angles 104 to 113°]", "Mn": "6 S (4 at 2.55 and 2 at 2.67 Å) [MnS₆ octahedron, angles 85 to 95°]", "Hf": "6 S (2 at 2.53 and 4 at 2.57 Å) [HfS₆ octahedron, angles 86 to 94°]", "S1": "1 Mg at 2.42 Å, 1 Hf at 2.53 Å and 2 Mn at 2.55 Å", "S2": "1 Mg at 2.48 Å, 2 Hf at 2.57 Å and 1 Mn at 2.67 Å"}, "shortest_distances_of_other_pairs_Å": {"Mn–Mn": 3.72, "Hf–Hf": 3.75, "Mn–Hf": 3.76}, "lowest_mixture_of_other_formulas": [{"formula": "HfS2", "space_group": "P-3m1", "share_of_atoms": 0.429, "formation_energy_eV_per_atom": -1.804, "structure_is_from": "the Materials Project"}, {"formula": "MgS", "space_group": "Fm-3m", "share_of_atoms": 0.286, "formation_energy_eV_per_atom": -1.677, "structure_is_from": "the Materials Project"}, {"formula": "MnS", "space_group": "F-43m", "share_of_atoms": 0.286, "formation_energy_eV_per_atom": -1.12, "structure_is_from": "the Materials Project"}], "energy_above_that_mixture_meV_per_atom": 44}, "structure": {"cell": {"a": 7.431, "b": 7.496, "c": 10.738}, "sites": [["Mg", "4e", 0, 0.25, 0.6403], ["Mn", "4c", 0.25, 0.25, 0.25], ["Hf", "4a", 0, 0, 0], ["S", "8h", 0, 0.0189, 0.2354], ["S", "8i", 0.2361, 0.25, 0.0016]], "relaxed_in": "r²SCAN", "before_relaxation": {"source": "a calculated one from the Alexandria database", "space_group": "Imma", "cell": {"a": 7.439, "b": 7.497, "c": 10.775}, "sites": [["Mg", "4e", 0, 0.25, 0.6413], ["Mn", "4c", 0.25, 0.25, 0.25], ["Hf", "4a", 0, 0, 0], ["S", "8h", 0, 0.0217, 0.2355], ["S", "8i", 0.2362, 0.25, 0.0014]]}}, "notes_on_the_results": {"notes": ["Through its 4 S, Mg shares corners with 6 Mn and 6 Hf. Through its 6 S, Mn shares edges with 2 Mn and 4 Hf, and corners with 6 Mg. Through its 6 S, Hf shares edges with 4 Mn and 2 Hf, and corners with 6 Mg.", "The formation energy is relative to hcp Mg, antiferromagnetic δ-Mn (lower in r²SCAN than its usual form), hcp Hf and orthorhombic S₈.", "The MnS in the mixture lies 45 meV per atom below its usual form, which is in space group Fm-3m (COD 9008675).", "Without a U, the gap in r²SCAN of a compound with moments on an open d shell can be several times too narrow."]}, "run_times": {"relaxation_and_ground_state": ["The learned potential PET-OMat, first guess at the structure, which DFT may not use (14 atoms): 8 s on 4 vCPUs (AMD EPYC).", "r²SCAN single point, 3 runs (14 atoms, spin-polarised): from 15 s (3×3×3 k-mesh) to 19 s (4×4×4 k-mesh, light settings) on 4 vCPUs (AMD EPYC), summing to 50 s.", "r²SCAN single point, 10 runs (spin-polarised): from 9 s (14 atoms, 72 k-points, light settings) to 42 s (28 atoms, 64 k-points) on 16 vCPUs (AMD EPYC), summing to 3.1 min.", "r²SCAN relaxation (14 atoms, 72 k-points, spin-polarised, 5 steps): 19 s on 16 vCPUs (AMD EPYC).", "r²SCAN single point with band energies, 3 runs (28 atoms, spin-polarised): from 19 s (24 k-points, bands at 10 k-points) to 66 s (64 k-points, bands at 72 k-points) on 16 vCPUs (AMD EPYC), summing to 1.9 min.", "r²SCAN+SOC single point with band energies (28 atoms, 24 k-points, bands at 10 k-points): 6.4 min on 16 vCPUs (AMD EPYC).", "Together these used 3.2 vCPU-hours."]}}